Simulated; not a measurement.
{"formula": "Ba3Hf2O7", "space_group": "I4/mmm", "property": "point defect", "of": {"defect": "Cl on O's site", "site": ["O", "4e", 0, 0, 0.3078]}, "method": {"name": "r²SCAN supercell at one k-point, searched from several starting structures in PBEsol, corrected for its size, and set against HSE06's band edges", "program": "VASP 6.6.1, with our DFT code for the band edges and the permittivity, and pydefect 0.10.1 for the correction"}, "notes": ["The remaining notes are on the crystal's structure and ground state.", "The gap in r²SCAN is typically 20 to 30% too narrow, by our tests."], "caution": "Some of these results are doubtful; see the notes after them.", "structure": {"cell": {"a": 4.174, "c": 21.815}, "sites": [["Ba", "2a", 0, 0, 0], ["Ba", "4e", 0, 0, 0.1861], ["Hf", "4e", 0, 0, 0.4032], ["O", "2b", 0, 0, 0.5], ["O", "4e", 0, 0, 0.3078], ["O", "8g", 0, 0.5, 0.0958]], "relaxed_in": "r²SCAN", "starting_structure": "a calculated one from the Materials Project"}, "values": {"host_band_gap_eV": 5.19, "stable_charges": [1, 0], "transition_levels": [{"charges": "+1/0", "above_valence_band_eV": 5.18, "below_conduction_band_eV": 0.01, "kind": "shallow donor"}], "formation_energy_with_fermi_level_at_valence_band_top_eV": {"+1": -2.37, "0": 2.81}, "formation_energy_with_fermi_level_in_mid_gap_eV": 0.22, "growth_for_these_energies": {"favours_the_defect": "most", "chemical_potentials_from_elements_at_0_K_eV": {"Cl": -4.52, "O": -5.7}, "in_equilibrium_with": ["elemental Ba", "solid Ba₄Hf₃O₁₀ from the Materials Project", "solid Ba₄OCl₆ from the Materials Project"]}}, "ground_state": {"method": "r²SCAN", "program": "our DFT code", "energy_above_hull_meV_per_atom": 0, "magnetic_order": "none"}, "notes_on_the_results": {"notes": ["Charges from +1 to −1 were calculated, in a supercell of 108 atoms whose images lie 12.5 Å apart. There, at one mean-value k-point, away from Γ, VASP relaxed eleven defect structures with PBEsol, and then, with r²SCAN, the best at each charge that the defect held. A relaxation stops, often at its first step in the second functional, once it is predicted to gain under 4 meV more in the first or 8 meV in the second, and that gain is counted. One that runs out of steps may have up to 50 meV left. The size correction (after Kumagai and Oba) uses a static permittivity of 22 to 34 by axis. Of three sites it is on the one that is lowest at a charge of +1, by 0.94 and 1.94 eV in PBEsol. Its other charges were started only there, and on another site its levels may differ.", "Aligned by the mean electrostatic potential, HSE06's valence-band top lies 0.71 eV below r²SCAN's, and its conduction-band bottom 0.33 eV above r²SCAN's, whose gap is 4.14 eV with the supercell's settings. These values leave out spin–orbit coupling, which narrows the ground state's gap by 0.04 eV. Unless it is said below, a deep level stays put while those edges move, so its depth changes by that edge's shift.", "The level (+1/0) is shallow: no deeper state of its electron was found by a search that began in PBEsol, and a hydrogen-like model with a calculated band mass of 0.51 free-electron masses binds it by under 0.01 eV.", "At a charge of +1, it has 1 Hf at 2.58 Å, 5 Ba at 2.79 to 3.11 Å and 4 O at 3.12 Å, where O had 1 Hf at 2.08 Å, 5 Ba at 2.66 to 2.95 Å and 4 O at 2.96 Å, and lies 0.3 Å off the site.", "At a charge of −1 the extra electrons spread widely from each of the search's usual starting structures that settled in PBEsol, whose conduction band lies too low. So three distorted starting structures were relaxed again at a k-point where that band lies 0.19 eV higher. None gave a settled structure with those electrons localised in the gap. A DX centre isn't ruled out.", "Cl₂ and O₂ are taken as no richer than at 1000 K and 1 bar, and all else is at 0 K. With the Fermi level less than 2.37 eV above the valence-band top its energy is below zero, so it would form until it had pushed the Fermi level back.", "Only the nearest neighbours are listed, so longer bonds may be left out. HSE06 often makes so wide a gap too narrow, by a few tenths of an eV or, in the widest, by over 2 eV, so levels may lie further from one edge or both than is given, and one just inside the true gap may be missed. The edges' error also passes into the formation energies of charged states, and of those with a shallow or localised carrier."], "on_the_method": {"known_error": "Twenty donors' levels were 0.15 eV from measured ones on average, but the seven deeper than 0.1 eV were 0.4 off and the worst 1.4; formation energies were 0.5 eV off for Schottky and Frenkel pairs, nearly all in halides, and a like calculation of neutral oxygen vacancies was 0.8 eV off."}}, "run_times": {"this_property": ["Our DFT code, r²SCAN single point (12 atoms, 64 k-points): 14 s on 4 vCPUs (AMD EPYC 7R43).", "Our DFT code, HSE06 single point with band energies (12 atoms, 25 k-points, bands at 5 k-points): 24 s on 16 vCPUs (AMD EPYC).", "Our DFT code, r²SCAN single point with band energies (12 atoms, 147 k-points, bands at 4 k-points): 14 s on 4 vCPUs (Intel Xeon Platinum 8488C).", "Our DFT code, r²SCAN DFPT Γ-point phonons, permittivity and Born charges with their ground state (12 atoms, 64 k-points, further k-points of its own for the field's response): 27 s on 16 vCPUs (Intel Xeon).", "pydefect, finite-size charge corrections, 11 runs: 2 to 4 s each on 4 vCPUs, summing to 29 s.", "Its runs, timed or not, include those on the perfect crystal, and any on an element, but not those behind its hull of competing phases."]}}